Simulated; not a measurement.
{"formula": "LiBa2ReO6", "space_group": "Fm-3m", "property": "large polarons", "method": {"name": "r²SCAN, by Fröhlich's model and Feynman's solution of it, from the band masses, the Born charges and the vibrations at Γ", "program": "dft", "known_error": "In our tests on six simple semiconductors and halides, the electrons' coupling lay within 20% of the value that follows from measurements in five (listed by Devreese, arXiv:cond-mat/0004497) and was half of it in CuCl (whose measured phonon we took from memory), and holes, edges of d or f bands and compounds of Pb, Bi or Po weren't tested."}, "notes": ["Spin–orbit coupling is left out. Where an edge is made of the levels of Re, other than s levels, it can change that carrier's mass severalfold, and the other values change with the mass.", "Masses are in electron masses, at the polar phonons' energy from each band edge, and α is the Fröhlich coupling. The model leaves out short-range forces, which can trap a carrier whatever its α.", "The remaining notes are on the crystal's structure and ground state.", "The gap in r²SCAN is typically 20 to 30% too narrow, by our tests."], "values": {"electron_frohlich_coupling": 3.11, "electron_polaron_binding_meV": 195, "electron_polaron_mass_m_e": 2.1, "hole_frohlich_coupling": 5.17, "hole_polaron_binding_meV": 335, "hole_polaron_mass_m_e": null, "mean_longitudinal_polar_phonon_meV": 60}, "structure": {"cell": {"a": 8.123}, "sites": [["Li", "4a", 0, 0, 0], ["Ba", "8c", 0.25, 0.25, 0.25], ["Re", "4b", 0.5, 0.5, 0.5], ["O", "24e", 0.2685, 0, 0]], "relaxed_in": "r²SCAN", "starting_structure": "a calculated one from the Materials Project"}, "ground_state": {"method": "r²SCAN", "program": "dft", "energy_above_hull_meV_per_atom": 0, "magnetic_order": "none"}, "notes_on_the_results": {"notes": ["ε∞ is 4.30 and ε₀ is 24.9, and 1/ε∞ − 1/ε₀, as a mean over directions, is 0.192. The longitudinal polar modes that screen most lie between 37 and 89 meV.", "Electrons, at X: the conductivity mass is 1.1, and α uses ⟨√m⟩² = 1.1. Summed over the polar modes, α is 3.11, and with a mean phonon of 60 meV the length √(ħ/2mω) is 7.6 Å. The polaron is bound by 195 meV, and its mass is 2.1.", "Holes, at Γ: the conductivity mass is 2.6, and α uses ⟨√m⟩² = 3.0, over 3 bands. Summed over the polar modes, α is 5.17, and with a mean phonon of 60 meV the length √(ħ/2mω) is 4.6 Å. The polaron is bound by 335 meV, and its mass is 13. With the band's anisotropy, the coupling is taken to add to the polaron's mass as α = 5.51 would in a round band. The bands' mixing, which is left out, would make the polaron heavier. By direction and band, the masses run from about 1.8 to 17 or more, so one mass stands for them only roughly. The polaron's mass counts as no value, since at so strong a coupling it rises steeply with any error in α, and the carrier may trap itself. At X the valence bands are within 0.05 eV of this edge, which a parabola with that conductivity mass wouldn't be, so the holes' values are rough."]}, "run_times": {"this_property": ["r²SCAN DFPT Γ-point phonons, permittivity and Born charges with their ground state (10 atoms, 5×5×5 k-mesh, further k-points of its own for the field's response): 16 s on 16 vCPUs (AMD EPYC).", "r²SCAN single point with band energies, 2 runs (10 atoms, 4×4×4 k-mesh): 8 s (bands at 49 k-points) and 12 s (bands at 56 k-points) on 4 vCPUs (AMD EPYC).", "Together these used 5.6 vCPU-minutes."]}}